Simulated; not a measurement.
{"film": "hydrogenated amorphous silicon carbonitride (SiCN:H) with 21% H", "guest": "Sr", "charge": "0", "method": "Plane-wave PAW DFT in our DFT code, at Γ, in fixed periodic cells with one added atom of the guest. Many starts were proposed by a learned potential, and r²SCAN found every structure here, with a cutoff of 330 eV, coarse grids and a held total spin. Energies are single points at those structures, with a free spin and the program's search for lower electronic states, in r²SCAN, r²SCAN+rVV10 and PBEsol at 570 eV, and in HSE06 and DD-PBE0 at 510 eV. (The cutoffs are smooth, and the program's warnings quote their upper ends, 10% higher.) Another method may prefer another site, spin or path than r²SCAN's. DD-PBE0 is PBE0 with 1/ε∞ of exact exchange, here 0.23. A full shell with a wide gap was tested for a magnetic state only in r²SCAN. There is no spin–orbit coupling, and no thermal or zero-point term. A cell's highest filled and lowest empty Kohn–Sham levels are given where they lie at the guest, shifted for its images, which can put them outside the gap.", "cells": "The film is modelled by 5 periodic cells, with no surface, which were chosen from 12 for a low energy and a wide gap. Each was built from chosen groups, with no dangling bond, by Wooten, Winer and Weaire's bond switching on our own rough springs, at a chosen 2.35 g/cm³, so its chemistry is assumed, and a deposited film has more defects. The learned potential PET-MAD-S 1.6 then relaxed each, with or without a brief anneal, and kept whichever of 60 or more local disturbances lowered it, and r²SCAN+rVV10 relaxed it to zero stress. This record uses 2 of them. Once relaxed, the first has one twofold N.", "check_against_measurements": "This film and charge haven't been checked. In the method's main check, which it missed, singly charged ions' barriers in SiO₂ and As₂Se₃ were about a quarter too low. Six looser comparisons were from 56% too low to 31% too high, and four disputed or doubtful measurements were missed by factors of 2 to 9.", "known_errors": "Cells' barriers scatter by a median 21% of their mean. A missed chain leaves a barrier too high, and a missed site too low. Searched twice as hard from another seed, 11 barriers under 2.8 eV moved by a mean of 7% (37% at worst). Higher ones are usually too high: 11 moved by a mean of 12% (39% at worst), mostly downwards. The RPA, at r²SCAN's structures, differed from 113 full shells' barriers by a mean of 4%, and VASP's r²SCAN from 14 barriers by 1%. In cells four times as large, 9 barriers at charge +1 moved by a mean of 1.4%, and 3 other saddles weren't found again. Real films have rarer and deeper traps, and other defects, than a few small cells do.", "film_alone": {"atoms_in_a_cell": {"Si": 46, "N": 32, "C": 26, "H": 28}, "density_g_per_cm3": 2.51, "r²SCAN_permittivity_at_Γ_as_a_median_of_three_cells": {"static": 7.48, "optical": 4.29}, "gap_at_Γ_eV": {"r²SCAN": 3.16, "r²SCAN+rVV10": 3.14, "PBEsol": 2.68, "HSE06": 3.91, "DD-PBE0": 4.5}, "flaws_summed_over_these_cells": {"N with 2 bonds": 1, "C with 5 bonds": 1, "Si with 5 bonds": 1, "N with 4 bonds": 1}}, "definitions": "A cell's barrier is the highest top on the lowest chain of hops found that takes the guest from its lowest site to a site at least 10 Å away, and counts from the lowest site. The search, in r²SCAN, pulled the guest from the low sites in many directions, ran elastic bands between some of them, converged the saddles that mattered, and relaxed to both sides of each. The other methods were run only at the first site and r²SCAN's one or two highest tops, so they can miss their own highest. It's that atom's own barrier, with no field and no other defect. The charge is the whole cell's, and the barrier has no correction for its images. The film's strain energy is that of its atoms as they stand, with the guest taken away, over the untouched film. Its lasting change compares the last site with the first, each emptied and relaxed. Two of the film's atoms count as bonded up to 0.33 Å over their covalent radii's sum, unless both are Si, Ge, B or P and they share two or more N, O or C neighbours. A bond is listed as broken or made only if their distance also changes by over 0.5 Å, and a metal's contacts with metals, Si or Ge aren't listed.", "this_charge's_mean_energy_over_the_stablest_at_mid-gap_eV": {"r²SCAN": 0.0, "HSE06": 0.0}, "methods_spread_percent_of_r²SCAN's": 8, "methods_agree_on_the_cells'_order": true, "by_cell": {"cell 1": {"search": "8 paths that a learned potential proposed, 1013 pulls (190 of them drawing together atoms of the film that had lost a bond) and 26 bands met 223 sites and 82 converged saddles, in 31,682 force calls, of which the last 7,228 gained little or nothing. It had gone on from a lower site that was found after it first ended.", "r²SCAN": {"lowest_site": {"film's_bonds_changed": {"broken": {"Si–C": 3, "Si–N": 7, "C–H": 1}, "made": {"Si–Si": 1, "Si–N": 6, "Si–C": 2, "C–H": 1}}, "neighbours_Å": "N 2.44, N 2.61, N 2.64, N 2.65, N 2.73, H 2.77, N 2.94", "cell's_moment_μB": 0, "highest_filled_level": {"over_the_film's_valence_edge_eV": 0.5, "share_on_the_guest": 0.01}, "film's_strain_energy_eV": 0.62, "atoms_within_3.6_Å_of_the_guest_xyz": "N -0.28 -0.68 -2.33; N 2.51 -0.23 -0.69; N -0.62 2.51 0.56; N -1.98 1.10 -1.38; N 0.80 -2.60 -0.13; H -1.50 -2.00 -1.18; N -0.81 -1.77 2.20; H 1.01 0.24 2.76; Si 2.45 -1.74 -0.03; H -1.60 -2.08 1.64; Si 0.79 -2.55 1.73; Si -1.61 2.64 -0.84; Si -1.48 0.31 -2.84; C 2.36 -1.74 1.73; Si 3.29 1.05 0.05; Si 0.85 3.32 0.97"}, "highest_top": {"distance_from_the_lowest_site_Å": 8.3, "film's_bonds_changed_since_then": {"broken": {"Si–C": 1, "Si–N": 1}, "made": {"Si–N": 1}}, "neighbours_Å": "H 2.37, H 2.37, C 2.54, N 2.73, Si 2.83, N 3.05, N 3.22", "cell's_moment_μB": 0, "highest_filled_level": {"over_the_film's_valence_edge_eV": 0.28, "share_on_the_guest": 0.05}, "film's_strain_energy_eV": 1.31, "atoms_within_3.6_Å_of_the_guest_xyz": "H -0.20 -1.79 -1.53; H 0.87 -0.91 2.01; C -1.71 1.72 0.77; C -0.25 -1.16 -2.40; N -2.43 0.13 -1.22; Si -2.02 1.72 -1.00; H 2.75 0.46 -1.02; H -0.29 -2.94 -0.55; N -2.17 -0.91 1.94; N -0.73 2.50 -1.65; Si -0.41 2.60 1.66; Si 1.38 -0.40 -2.85; N 0.74 1.65 2.66; C 2.44 0.88 -1.99; Si 0.87 0.00 3.19; H 2.88 -1.56 0.62; H 2.08 1.88 -1.82; Si -1.99 -0.63 -2.63; Si -2.85 0.69 1.64; N 0.82 3.32 0.67; H -2.61 -1.77 1.63; H 0.04 -2.96 2.02"}, "hops": [{"top_eV": 2.32, "neighbours_at_the_top_Å": "H 2.39, H 2.50, N 2.51, H 2.56, N 2.64, H 2.75, N 3.06", "next_site_eV": 2.04, "neighbours_there_Å": "H 2.31, H 2.46, N 2.54, H 2.57, N 2.61, N 2.62", "guest_moves_Å": 5.5, "film's_largest_move_Å": 1.0}, {"top_eV": 2.39, "neighbours_at_the_top_Å": "H 2.32, H 2.48, H 2.53, N 2.55, H 2.59, C 2.69, N 2.70, Si 2.82, N 2.97", "next_site_eV": 2.2, "neighbours_there_Å": "H 2.34, H 2.50, H 2.52, N 2.56, H 2.57, C 2.70, N 2.73, Si 2.81, N 2.81", "guest_moves_Å": 1.7, "film's_largest_move_Å": 0.8, "lesser_sites_passed": 1}, {"neighbours_at_the_top_Å": "H 2.37, H 2.37, C 2.54, N 2.73, Si 2.83, N 3.05, N 3.22", "next_site_eV": 2.0, "neighbours_there_Å": "H 2.18, H 2.23, N 2.36, H 2.58, H 2.64, N 2.68, C 2.81, N 2.82", "guest_moves_Å": 3.4, "film's_largest_move_Å": 1.7}], "film's_bonds_changed_at_the_end": {"broken": {"Si–C": 1, "Si–N": 1}, "made": {"Si–N": 1}}, "lasting_change_in_the_film_eV": 1.17}}, "cell 2": {"search": "11 paths that a learned potential proposed, 391 pulls (33 of them drawing together atoms of the film that had lost a bond) and 11 bands met 116 sites and 42 converged saddles, in 14,343 force calls, of which the last 7,281 gained little or nothing.", "r²SCAN": {"lowest_site": {"film's_bonds_changed": {"broken": {"Si–N": 2, "Si–C": 1, "C–H": 1}, "made": {"Si–H": 1, "Si–C": 1}}, "neighbours_Å": "H 2.46, N 2.52, H 2.55, H 2.56, N 2.60, N 2.62", "guest's_Bader_charge_e": 1.59, "cell's_moment_μB": 0, "film's_strain_energy_eV": 3.37, "atoms_within_3.6_Å_of_the_guest_xyz": "H 0.80 -0.52 2.27; N 0.66 -2.38 0.50; H 0.27 1.63 -1.95; H 2.49 0.09 -0.61; N -1.33 -1.96 -1.08; N -1.92 1.77 -0.26; N 2.18 -0.47 -1.41; N 1.23 1.82 -1.66; H -1.83 2.04 0.73; Si 1.02 -2.04 2.06; Si -1.05 -1.35 -2.70; N -0.84 0.37 -3.15; Si -0.50 -3.27 -0.27; Si 2.17 0.72 -2.69"}, "highest_top": {"distance_from_the_lowest_site_Å": 8.3, "film's_bonds_changed_since_then": {"broken": {"Si–C": 1}, "made": {"Si–N": 1}}, "neighbours_Å": "H 2.14, H 2.18, H 2.21, C 2.62, N 2.78", "guest's_Bader_charge_e": 1.49, "cell's_moment_μB": 0, "lowest_empty_level": {"over_the_film's_valence_edge_eV": 2.53, "share_on_the_guest": 0.13}, "film's_strain_energy_eV": 3.14, "atoms_within_3.6_Å_of_the_guest_xyz": "H -0.35 1.58 -1.40; H 1.28 0.49 -1.70; H 1.83 -1.19 0.35; C -1.42 1.60 -1.15; Si 1.04 -2.05 1.25; C -0.02 -1.16 2.35; N -0.29 -2.75 0.26; Si -2.48 1.41 0.58; H 0.46 1.33 2.57; H 1.85 1.78 1.63; H 2.53 0.10 1.91; Si -1.60 -0.42 2.87; N 0.35 3.29 0.33; N -2.11 1.13 2.32; Si 1.24 0.04 -3.13; Si -1.14 -2.73 1.89; C 1.34 1.99 2.57; C -3.51 -0.06 0.21"}, "hops": [{"top_eV": 1.42, "neighbours_at_the_top_Å": "H 2.20, H 2.45, N 2.50, H 2.58, N 2.62", "next_site_eV": 1.23, "neighbours_there_Å": "H 2.08, H 2.42, N 2.47, H 2.58, N 2.69", "guest_moves_Å": 0.4, "film's_largest_move_Å": 1.3}, {"top_eV": 1.54, "neighbours_at_the_top_Å": "H 2.28, H 2.52, N 2.55", "next_site_eV": 0.45, "neighbours_there_Å": "H 2.61, N 2.64, C 2.66, N 2.85, N 2.96, Si 2.97, N 3.15", "guest_moves_Å": 4.6, "film's_largest_move_Å": 1.1, "lesser_sites_passed": 1}, {"top_eV": 2.07, "neighbours_at_the_top_Å": "H 2.35, N 2.36, H 2.54, H 2.62, C 2.94", "next_site_eV": 1.51, "neighbours_there_Å": "H 2.40, N 2.44, H 2.54, H 2.56, H 2.80, N 2.80, N 2.94, Si 2.98", "guest_moves_Å": 3.9, "film's_largest_move_Å": 0.7}, {"top_eV": 3.89, "neighbours_at_the_top_Å": "H 2.14, H 2.18, H 2.21, C 2.62, N 2.78", "next_site_eV": 0.65, "neighbours_there_Å": "H 2.31, H 2.47, H 2.54, N 2.57, H 2.62, H 2.71, H 2.73, N 3.03, C 3.04, Si 3.25", "guest_moves_Å": 4.5, "film's_largest_move_Å": 1.0}], "film's_bonds_changed_at_the_end": {"broken": {"Si–N": 1, "Si–C": 1}, "made": {"Si–N": 1}}, "lasting_change_in_the_film_eV": -0.69}}}, "doubts": ["Some of these results are doubtful; see the notes after them."], "notes_on_the_results": {"doubts": ["At the lowest site in cell 1, the guest binds to or undoes a flaw of the cell's own (C with 5 bonds, N with 2 bonds), which may hold some of the charge, and may be rarer in a real film.", "In cell 1 the guest leaves the film damaged, so a lower way probably exists, which may be a collective one.", "At the lowest site in cell 2, the guest binds to or undoes a flaw of the cell's own (N with 4 bonds), which may hold some of the charge, and may be rarer in a real film."]}, "run_times": ["further relaxations at one charge, in r²SCAN at the searches' cutoff, in our DFT code, 2 runs (133 atoms): 51 to 69 s each on one H100.", "a stretch of the search for hops, in r²SCAN at the searches' cutoff, in our DFT code, 7 runs (133 atoms): 305 to 945 s each on one H100.", "searches for saddles and their ends with a learned potential, and not DFT, 6 runs (133 atoms): 226 to 306 s each on one shared H100.", "saddles from proposed paths, in r²SCAN at the searches' cutoff, in our DFT code, 2 runs (133 atoms): 273 to 300 s each on one H100.", "bands that could complete a lower chain, in r²SCAN at the searches' cutoff, in our DFT code, 4 runs (133 atoms): 31 to 47 s each on one H100.", "relaxations of the film with the guest taken out, in r²SCAN at the searches' cutoff, in our DFT code, 3 runs (132 atoms): 238 to 294 s each on 4 vCPUs (AMD EPYC 9755).", "single points in r²SCAN, with the search for lower states, in our DFT code, 8 runs (132 to 133 atoms): 112 to 844 s each on 8 vCPUs (AMD EPYC 9755).", "single points in r²SCAN, then r²SCAN+rVV10, then PBEsol, with the search for lower states, in our DFT code, 4 runs (133 atoms): 80 to 107 s each on 8 vCPUs (AMD EPYC 9755).", "single points in HSE06, then DD-PBE0, with the search for lower states, in our DFT code, 4 runs (133 atoms): 15 to 23 s each on one H100."]}